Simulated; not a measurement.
{"formula": "BaAgAuSb2", "space_group": "I-4m2", "property": "Bader charges", "method": {"name": "r²SCAN+rVV10, with Bader's analysis of the density", "program": "our DFT code", "known_error": "In our tests on over 100 crystals, our DFT code's and VASP's mean charges of an element differed by 0.01 e in the median, and by about 0.3 e at most, in perchlorates, where our DFT code's match a calculation with all the electrons."}, "notes": ["A Bader charge is not an oxidation state: in a salt it's usually smaller, and in an alloy it also counts how the atoms share the space.", "Our own script averages the atoms' charges, and gives any maximum of the density on a bond between two like atoms of a non-metal or metalloid to those atoms.", "Electrons between the atoms, as in an electride, count as an atom's unless the density has a maximum there.", "The values leave out spin–orbit coupling."], "values": {"mean_charges_e": {"Ba": 1.34, "Ag": -0.14, "Au": -0.68, "Sb": -0.26}, "mean_basin_volumes_Å3": {"Ba": 27.8, "Ag": 22.1, "Au": 26.7, "Sb": 29.1}}, "structure": {"cell": {"a": 4.889, "c": 11.274}, "sites": [["Ba", "2a", 0, 0, 0], ["Ag", "2c", 0, 0.5, 0.25], ["Au", "2d", 0, 0.5, 0.75], ["Sb", "4e", 0, 0, 0.373]], "relaxed_in": "r²SCAN+rVV10", "starting_structure": "a calculated one from the Alexandria database"}, "ground_state": {"method": "r²SCAN+rVV10", "program": "our DFT code", "energy_above_hull_meV_per_atom": 63, "magnetic_order": "none"}, "run_times": {"this_property": ["Our DFT code, r²SCAN+rVV10 single point with Bader charges (5 atoms, 600 k-points): 40 s on 4 vCPUs (Intel Xeon)."]}}